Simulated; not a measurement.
{"formula": "Mg14ZnNiO16", "space_group": "Pmmm", "property": "dielectric response", "method": {"name": "r²SCAN+U (U = 2.4 eV on Ni) finite displacements for the vibrations and the Born charges, by forces and Berry phases, and HSE06 perturbation theory for the electronic permittivity, at 0 K, in its magnetic order", "program": "dft", "known_error": "In our tests of this method on magnetic insulators in which HSE06 gave a value, most of them with a U, the electronic permittivity was typically 5% from the measured one (12 crystals, whose mean errors reached 10%), and the static one typically 7% (15, many measured at room temperature, whose mean errors reached 21%)."}, "notes": ["But for a few atoms, the crystal's cell is nearly 16 copies of a smaller one. The smaller cell's bands and phonon branches are folded into this one's zone, so a gap may be direct, or a state or mode lie at Γ, only by that folding.", "The indices and the reflectance, at normal incidence, hold well below the gap and above the vibrations, and the polarisability is by Clausius and Mossotti's relation. A single permittivity is a mean over directions, and the single index and the reflectance follow from the mean electronic permittivity. The principal indices are listed lowest first, and the birefringence is their spread.", "Tensors have x along a and y in the plane of a and b, and a Born tensor is that of the atom at its site's listed position, with a row for each direction of the field. An element's sites are numbered in the structure's order.", "The listed frequencies are harmonic, at Γ and transverse, with each degenerate set given once. Stability away from Γ wasn't calculated.", "The remaining notes are on the crystal's structure and ground state.", "In our tests on oxides of divalent Mn or Ni, the gap in r²SCAN with a U was mostly too narrow, by up to 1.8 eV.", "r²SCAN+U can choose the wrong magnetic order, or give one to a crystal that really has none."], "caution": "Some of these results are doubtful; see the notes after them.", "structure": {"cell": {"a": 4.207, "b": 8.412, "c": 8.417}, "sites": [["Mg", "1a", 0, 0, 0], ["Mg", "1c", 0, 0, 0.5], ["Mg", "2o", 0.5, 0.2503, 0], ["Mg", "2p", 0.5, 0.2512, 0.5], ["Mg", "2s", 0.5, 0, 0.2501], ["Mg", "2t", 0.5, 0.5, 0.2511], ["Mg", "4u", 0, 0.2508, 0.2505], ["Zn", "1e", 0, 0.5, 0], ["Ni", "1g", 0, 0.5, 0.5], ["O", "1b", 0.5, 0, 0], ["O", "1d", 0.5, 0, 0.5], ["O", "1f", 0.5, 0.5, 0], ["O", "1h", 0.5, 0.5, 0.5], ["O", "2m", 0, 0.2473, 0], ["O", "2n", 0, 0.2487, 0.5], ["O", "2q", 0, 0, 0.2503], ["O", "2r", 0, 0.5, 0.2519], ["O", "4v", 0.5, 0.2508, 0.25]], "relaxed_in": "r²SCAN+U (U = 2.4 eV on Ni)", "starting_structure": "a calculated one from the Materials Project"}, "values": {"static_permittivity": 10.4, "electronic_permittivity": 3.18, "ionic_permittivity": 7.18, "refractive_index": 1.78, "principal_refractive_indices": [1.775, 1.787, 1.792], "birefringence": 0.017, "reflectance_below_the_gap": 0.079, "electronic_polarisability_Å3_per_formula_unit": 30.0, "static_permittivity_tensor": [[10.4, 0, 0], [0, 10.3, 0], [0, 0, 10.4]], "electronic_permittivity_tensor": [[3.21, 0, 0], [0, 3.15, 0], [0, 0, 3.19]], "born_charges_e": [{"site": "Mg1", "mean": 2.03, "tensor": [[1.97, 0, 0], [0, 2.13, 0], [0, 0, 1.97]]}, {"site": "Mg2", "mean": 2.05, "tensor": [[1.98, 0, 0], [0, 2.2, 0], [0, 0, 1.98]]}, {"site": "Mg3", "mean": 1.99}, {"site": "Mg4", "mean": 1.99, "tensor": [[2.0, 0, 0], [0, 2.0, 0], [0, 0, 1.97]]}, {"site": "Mg5", "mean": 2.0, "tensor": [[1.98, 0, 0], [0, 2.04, 0], [0, 0, 1.98]]}, {"site": "Mg6", "mean": 1.98, "tensor": [[2.01, 0, 0], [0, 1.92, 0], [0, 0, 2.01]]}, {"site": "Mg7", "mean": 1.99, "tensor": [[1.98, 0, 0], [0, 1.99, 0.03], [0, 0.03, 2.0]]}, {"site": "Zn", "mean": 2.32, "tensor": [[2.36, 0, 0], [0, 2.17, 0], [0, 0, 2.42]]}, {"site": "Ni", "mean": 1.92, "tensor": [[2.0, 0, 0], [0, 1.78, 0], [0, 0, 1.97]]}, {"site": "O1", "mean": -2.02, "tensor": [[-1.99, 0, 0], [0, -2.08, 0], [0, 0, -1.98]]}, {"site": "O2", "mean": -2.02, "tensor": [[-1.98, 0, 0], [0, -2.1, 0], [0, 0, -1.98]]}, {"site": "O3", "mean": -2.09, "tensor": [[-2.45, 0, 0], [0, -1.84, 0], [0, 0, -1.98]]}, {"site": "O4", "mean": -1.98, "tensor": [[-2.54, 0, 0], [0, -1.66, 0], [0, 0, -1.74]]}, {"site": "O5", "mean": -2.05, "tensor": [[-1.97, 0, 0], [0, -2.21, 0], [0, 0, -1.98]]}, {"site": "O6", "mean": -1.99, "tensor": [[-1.87, 0, 0], [0, -2.24, 0], [0, 0, -1.86]]}, {"site": "O7", "mean": -2.02, "tensor": [[-1.98, 0, 0], [0, -2.09, 0], [0, 0, -1.99]]}, {"site": "O8", "mean": -2.04, "tensor": [[-1.86, 0, 0], [0, -1.75, 0], [0, 0, -2.51]]}, {"site": "O9", "mean": -1.97, "tensor": [[-1.97, 0, 0], [0, -1.97, -0.01], [0, -0.01, -1.97]]}], "infrared_active_frequencies_cm-1": [159, 165, 170, 185, 212, 214, 245, 253, 259, 264, 287, 287, 287, 295, 313, 330, 334, 337, 344, 345, 361, 369, 376, 391, 393, 397, 398, 402, 412, 413, 414, 416, 420, 421, 423, 436, 441, 443, 443, 447, 447, 450, 452, 453, 492, 494, 496, 497, 545, 548, 548, 566, 578, 606, 613], "permittivity_that_each_adds": [0.05, 0.06, 0.05, 0.0, 0.03, 0.05, 0.0, 0.03, 0.01, 0.0, 0.0, 0.0, 0.0, 0.0, 0.08, 0.0, 0.05, 0.0, 0.1, 0.07, 0.0, 0.1, 0.07, 1.9, 1.92, 1.3, 0.02, 0.72, 0.28, 0.15, 0.01, 0.06, 0.01, 0.01, 0.02, 0.0, 0.0, 0.0, 0.0, 0.0, 0.0, 0.0, 0.0, 0.0, 0.0, 0.0, 0.0, 0.0, 0.0, 0.0, 0.0, 0.0, 0.0, 0.0, 0.0], "other_optical_frequencies_cm-1": [214, 214, 215, 215, 263, 267, 316, 317, 323, 325, 327, 341, 344, 363, 370, 376, 377, 377, 379, 414, 417, 419, 420, 420, 422, 448, 450, 456, 456, 461, 500, 500, 501, 502, 587, 596, 626, 629], "highest_polar_longitudinal_frequency_cm-1": 709}, "ground_state": {"method": "r²SCAN+U", "program": "dft", "energy_above_hull_meV_per_atom": 6, "magnetic_order": "antiferromagnetic"}, "notes_on_the_results": {"notes": ["Those differ slightly, which adds to the error of any difference between the runs, and can by itself fail a check.", "Perturbation theory here doesn't take r²SCAN with spin, so the electronic permittivity is HSE06's, on the same structure. The field's k-mesh was a little too coarse. So HSE06's response is corrected by half of the change that PBEsol+U shows from that mesh to a converged one, since HSE06's electronic permittivity changed by about that share in our tests. Uncorrected, the mean electronic permittivity is 3.17.", "Of the 7.18 that the ions add to the mean permittivity, 1.92 comes from the vibration at 393 cm⁻¹ (kinetic energy 57% O and 41% Mg), 1.90 from that at 391 cm⁻¹ (55% O and 44% Mg) and 1.30 from that at 397 cm⁻¹ (53% Mg and 46% O). The lowest vibration that adds 0.1 or more is at 344 cm⁻¹ (79% Mg and 15% O), and adds 0.10. The polar vibrations' mean frequency, weighted by what each adds and taken over inverse squares, is 373 cm⁻¹.", "The lowest optical vibration's kinetic energy is 75% Zn and 13% Mg, and the highest one's 72% O and 28% Mg.", "The structure's symmetry forbids piezoelectricity.", "For comparison, the crystal was relaxed again and calculated wholly in PBEsol, with a U of 6.2 eV on Ni. Its volume there is 0.5% larger. Its gap on the k-mesh is then 3.41 eV. That gives a mean electronic permittivity of 3.52 and a static one of 11.1, with the lowest vibration at 153 cm⁻¹. That relaxation, and any run in PBEsol with phonons or Berry phases, count in this record's times, but not in its values."]}, "run_times": {"this_property": ["r²SCAN+U finite-difference Γ-point phonons with their ground state (64 atoms, 3×3×3 k-mesh, spin-polarised): 20 min on 16 vCPUs (AMD EPYC).", "r²SCAN+U single point with Berry-phase polarisation, 49 runs (64 atoms, 3×3×3 k-mesh, spin-polarised): 18 to 86 s each on 16 vCPUs, summing to 37 min.", "HSE06 single point (64 atoms, 6 k-points, spin-polarised): 58 s on 16 vCPUs (AMD EPYC).", "HSE06 DFPT permittivity and Born charges with their ground state (64 atoms, 6 k-points, spin-polarised): 45 min on 32 vCPUs (AMD EPYC).", "PBEsol+U single point, 3 runs (64 atoms, spin-polarised): from 13 s (3×3×3 k-mesh) to 57 s (90 k-points) on 16 vCPUs (AMD EPYC), summing to 1.7 min.", "PBEsol+U single point with band energies, 4 runs (64 atoms, 90 k-points, spin-polarised): from 35 s (bands at 5 k-points) to 94 s (bands at 50 k-points) on 16 vCPUs (AMD EPYC), summing to 4.2 min.", "PBEsol+U DFPT permittivity and Born charges with their ground state (64 atoms, 6 k-points, spin-polarised): 5.9 min on 16 vCPUs (AMD EPYC).", "PBEsol+U DFPT permittivity and Born charges with their ground state (64 atoms, 3×3×3 k-mesh, further k-points of its own for the field's response, spin-polarised): 2.6 min on 16 vCPUs (AMD EPYC).", "PBEsol+U relaxation (64 atoms, 3×3×3 k-mesh, spin-polarised, 6 steps): 28 s on 16 vCPUs (AMD EPYC).", "PBEsol+U DFPT Γ-point phonons, permittivity and Born charges with their ground state (64 atoms, 3×3×3 k-mesh, further k-points of its own for the field's response, spin-polarised): 15 min on 16 vCPUs (AMD EPYC).", "Together these used 47 vCPU-hours."]}}